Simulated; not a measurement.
{"formula": "Sr3BiMnO6", "space_group": "P2_1/c", "property": "orbital make-up of the electronic states", "method": {"name": "r²SCAN+U (U = 1.7 eV on Mn), with Löwdin's projections of the states", "program": "our DFT code", "known_error": "In our tests on eleven compounds of Cr to Ni, VASP's U, which acts on other orbitals than our DFT code's, gave the d states 1 to 9 points more of the valence edge, in one made the lowest empty state another band's, and moved the d states' centre up by up to 0.4 eV and the anion's p down by up to 0.6 in the five where those were compared, while another choice of orbitals often changes a share by 10 to 60% of itself."}, "notes": ["Our DFT code projects the states on free atoms' orbitals, made orthogonal by Löwdin's method, and our own script averages over energy, so counts and shares are approximate.", "A shell's centre is the mean energy of the middle 80% of its filled states, over all its element's atoms, and its marks are the means around their 10% and 90% points. Its count includes its share of the bonds, so a formally empty shell has one too.", "What a shell has below the lowest energy that is counted, as in the 2s bands of N, O and F, is left out, so its count can be short.", "Energies are from the valence-band top, and states are counted down to −12 eV, or −17 for Bi 6s. A shell may have gaps between its marks, so its centre is a mean and needn't be a level. Weight in a distant band can pull a mark far out, and the centre too.", "The U lowers the filled states of the shell that it acts on and raises the empty ones, so these figures depend on its size.", "The shares of the highest filled and the lowest empty state are means over any states that are degenerate with them. Those within 0.3 eV can differ, since a flatter band nearby can outweigh that state.", "The rest of the states lies in shells that aren't named, such as most elements' outer s, or in no orbital, as between the atoms. Most metals' empty p shells aren't projected on, so their neighbours' counts and shares take in part of that weight.", "The empty d shell of Sr is projected on for the shares, and not for the counts.", "The d shell of Sr is wide enough to take in part of the neighbours' states, so its weight in the filled states can be too high.", "These states are calculated without spin–orbit coupling, which would split Bi 6p.", "The remaining notes are on the crystal's structure and ground state.", "In our tests on oxides, the gap in r²SCAN with a U missed measured ones by 0.5 eV on average, and was about as often too wide as too narrow.", "r²SCAN+U can choose the wrong magnetic order, or give one to a crystal that really has none."], "caution": "The crystal's structure or ground state is in some doubt; see the notes after the results.", "structure": {"cell": {"a": 5.282, "b": 24.058, "c": 7.469, "beta": 134.74}, "sites": [["Sr", "4e", 0.2527, 0.0569, 0.2615], ["Sr", "4e", 0.2357, 0.6715, 0.2286], ["Sr", "4e", 0.2386, 0.6723, 0.7301], ["Bi", "4e", 0.2555, 0.0589, 0.7454], ["Mn", "4e", 0.2631, 0.2447, 0.2694], ["O", "4e", 0.1586, 0.5621, 0.1502], ["O", "4e", 0.2752, 0.1455, 0.7789], ["O", "4e", 0.2592, 0.1542, 0.2638], ["O", "4e", 0.2632, 0.2493, 0.5196], ["O", "4e", 0.2365, 0.7507, 0.4802], ["O", "4e", 0.3288, 0.5525, 0.7417]], "relaxed_in": "r²SCAN+U (U = 1.7 eV on Mn)", "starting_structure": "a calculated one from the Materials Project"}, "values": {"filled_shells": {"Bi 6s": {"electrons_per_atom": 1.6, "centre_eV": -9.27, "lower_mark_eV": -10.2, "upper_mark_eV": -2.6}, "Bi 6p": {"electrons_per_atom": 1.6, "centre_eV": -3.98, "lower_mark_eV": -4.7, "upper_mark_eV": -1.8}, "Mn 3d": {"electrons_per_atom": 4.9, "centre_eV": -3.64, "lower_mark_eV": -5.7, "upper_mark_eV": -0.8}, "O 2p": {"electrons_per_atom": 5.2, "centre_eV": -2.73, "lower_mark_eV": -4.9, "upper_mark_eV": -1.3}}, "shares_within_0.3_eV_of_the_valence_band_top_percent": {"O 2p": 55, "Mn 3d": 35, "Sr 4d": 3, "Bi 6p": 2, "the rest": 5}, "shares_within_0.3_eV_of_the_conduction_band_bottom_percent": {"Mn 3d": 79, "O 2p": 12, "Sr 4d": 1, "the rest": 8}, "shares_of_the_highest_filled_state_percent": {"O 2p": 57, "Mn 3d": 33, "Sr 4d": 3, "Bi 6p": 2, "the rest": 5}, "shares_of_the_lowest_empty_state_percent": {"Mn 3d": 83, "O 2p": 7, "Sr 4d": 1, "the rest": 9}}, "ground_state": {"method": "r²SCAN+U", "program": "our DFT code", "energy_above_hull_meV_per_atom": 0, "magnetic_order": "antiferromagnetic"}, "notes_on_the_results": {"notes": ["The remaining notes are on the crystal's structure and ground state.", "The electrons with a U may settle in several states, and this is the lowest that a search found in this cell."]}, "run_times": {"this_property": ["Our DFT code, r²SCAN+U single point with density of states, 2 runs (44 atoms, 75 k-points, 363-point k-mesh for the density of states, spin-polarised): 13 to 16 min each on 16 vCPUs (AMD EPYC).", "Of these, the runs added for the analysis of the shells (methods run: r²SCAN+U) used 4.1 vCPU-hours.", "Of these, the runs added for the analysis of the band edges (methods run: r²SCAN+U) used 3.5 vCPU-hours.", "A calculation may also rest on runs that weren't added for it."]}}